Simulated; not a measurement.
{"formula": "FeTaO4", "space_group": "Pnc2", "property": "orbital make-up of the electronic states", "method": {"name": "r²SCAN+U (U = 2.5 eV on Fe), with Löwdin's projections of the states", "program": "our DFT code", "known_error": "In our tests on eleven compounds of Cr to Ni, VASP's U, which acts on other orbitals than our DFT code's, gave the d states 1 to 9 points more of the valence edge, in one made the lowest empty state another band's, and moved the d states' centre up by up to 0.4 eV and the anion's p down by up to 0.6 in the five where those were compared, while another choice of orbitals often changes a share by 10 to 60% of itself."}, "notes": ["Our DFT code projects the states on free atoms' orbitals, made orthogonal by Löwdin's method, and our own script averages over energy, so counts and shares are approximate.", "A shell's centre is the mean energy of the middle 80% of its filled states, over all its element's atoms, and its marks are the means around their 10% and 90% points. Its count includes its share of the bonds, so a formally empty shell has one too.", "What a shell has below the lowest energy that is counted, as in the 2s bands of N, O and F, is left out, so its count can be short.", "Energies are from the valence-band top, and states are counted down to −12 eV. A shell may have gaps between its marks, so its centre is a mean and needn't be a level. Weight in a distant band can pull a mark far out, and the centre too.", "The U lowers the filled states of the shell that it acts on and raises the empty ones, so these figures depend on its size.", "The shares of the highest filled and the lowest empty state are means over any states that are degenerate with them. Those within 0.3 eV can differ, since a flatter band nearby can outweigh that state.", "The rest of the states lies in shells that aren't named, such as most elements' outer s, or in no orbital, as between the atoms. Most metals' empty p shells aren't projected on, so their neighbours' counts and shares take in part of that weight.", "These states are calculated without spin–orbit coupling, which would split Ta 5d.", "The remaining notes are on the crystal's structure and ground state.", "In our tests on oxides, the gap in r²SCAN with a U missed measured ones by 0.5 eV on average, and was about as often too wide as too narrow.", "r²SCAN+U can choose the wrong magnetic order, or give one to a crystal that really has none."], "structure": {"cell": {"a": 5.005, "b": 4.666, "c": 5.624}, "sites": [["Fe", "2a", 0, 0, 0], ["Ta", "2b", 0.5, 0, 0.3474], ["O", "4c", 0.1775, 0.2245, 0.2809], ["O", "4c", 0.3361, 0.7297, 0.5546]], "relaxed_in": "r²SCAN+U (U = 2.5 eV on Fe)", "starting_structure": "a calculated one from the Alexandria database"}, "values": {"filled_shells": {"Fe 3d": {"electrons_per_atom": 5.6, "centre_eV": -5.66, "lower_mark_eV": -6.8, "upper_mark_eV": -1.8}, "Ta 5d": {"electrons_per_atom": 2.3, "centre_eV": -4.09, "lower_mark_eV": -6.0, "upper_mark_eV": -1.6}, "O 2p": {"electrons_per_atom": 5.0, "centre_eV": -2.73, "lower_mark_eV": -5.5, "upper_mark_eV": -0.6}}, "shares_within_0.3_eV_of_the_valence_band_top_percent": {"O 2p": 84, "Fe 3d": 12, "Ta 5d": 2, "the rest": 3}, "shares_within_0.3_eV_of_the_conduction_band_bottom_percent": {"Fe 3d": 87, "O 2p": 6, "Ta 5d": 5, "the rest": 1}, "shares_of_the_highest_filled_state_percent": {"O 2p": 86, "Fe 3d": 11, "Ta 5d": 1, "the rest": 2}, "shares_of_the_lowest_empty_state_percent": {"Fe 3d": 88, "Ta 5d": 9, "O 2p": 3, "the rest": 1}}, "ground_state": {"method": "r²SCAN+U", "program": "our DFT code", "energy_above_hull_meV_per_atom": 13, "magnetic_order": "antiferromagnetic"}, "notes_on_the_results": {"notes": ["The remaining notes are on the crystal's structure and ground state.", "The crystal lies 13 meV per atom above another structure of this formula, one from the Materials Project in space group P2/c."]}, "run_times": {"this_property": ["Our DFT code, r²SCAN+U single point with density of states (12 atoms, 150 k-points, 1,320-point k-mesh for the density of states, spin-polarised): 2.0 min on 16 vCPUs (Intel Xeon)."]}}